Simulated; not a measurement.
{"formula": "Zn0.5Ni0.5Cr2O4", "space_group": "Fd-3m", "property": "random alloy", "of": {"alloy": "Zn1-xNixCr2O4", "x": 0.5}, "method": {"name": "r²SCAN+U (U = 2.4 eV on Ni and 1 eV on Cr) on a special quasirandom cell of 112 atoms, at 0 K and without the entropy of mixing; the gap is HSE06's without spin–orbit coupling, from that cell's highest filled level to its lowest empty one", "program": "The DFT code, and icet 4.0 for the arrangement", "known_error": "In our tests on 44 magnetic insulators of 3d metals, HSE06 missed the measured gap, mostly an edge of absorption, by 0.7 eV on average, and was usually too wide."}, "notes": ["The gap is that of one small arrangement, whose outermost levels may lie on a few atoms, so it can differ in a larger cell.", "In our tests two codes' mixing energies differed by up to 1.3 meV per atom, which here would be 0.04 eV in the interaction parameter.", "r²SCAN+U can choose the wrong magnetic order for an end member, or give one to a crystal that really has none.", "The distances are means over each shared site's 4 nearest atoms.", "The formation energy is relative to Ni's fitted energy, hcp Zn, Cr's fitted energy and O₂'s fitted energy."], "caution": "Some of these results are doubtful; see the notes after them.", "values": {"band_gap_eV": 3.81, "mixing_energy_meV_per_atom": 0.8, "interaction_parameter_eV_per_shared_site": 0.021, "formation_energy_eV_per_atom": -2.143, "net_spin_moment_μB_per_atom": null, "mean_sizes_of_spin_moments_in_atomic_spheres_μB": {"Ni": 1.66, "Cr": 2.43}, "density_g_per_cm3": 5.28, "volume_Å3_per_atom": 10.33, "volume_above_vegards_law_percent": 0.1, "mean_nearest_neighbour_distances_Å": {"Zn–O": 1.97, "Ni–O": 1.97}}, "structure": {"origin_choice": 2, "cell": {"a": 8.332}, "sites": [[{"Zn": 0.5, "Ni": 0.5}, "8a", 0.125, 0.125, 0.125], ["Cr", "16d", 0.5, 0.5, 0.5], ["O", "32e", 0.2613, 0.2613, 0.2613]], "relaxed_in": "r²SCAN+U", "starting_structure": "one between the relaxed ZnCr2O4 and NiCr2O4, both begun in the structure of ZnCr2O4, which is a measured one from the Crystallography Open Database"}, "ground_state": {"method": "r²SCAN+U", "program": "dft", "energy_above_hull_meV_per_atom": 12}, "notes_on_the_results": {"notes": ["Those differ slightly, which adds to the error of any difference between the runs, and can by itself fail a check.", "Among measured and predicted phases the hull is of ZnCr2O4 (Fd-3m), Cr2O3 (R-3c) and NiO (Fm-3m), and lies 11 meV per atom below the end members in this structure, from which the mixing energy is taken.", "The cell's spins were started in the antiferromagnetic order that was found for NiCr2O4, with its ions' orbitals filled as in the end members. No other start was tried, so a lower state may exist, and a real alloy's spins may be disordered. The mixing energy is taken from each end member's own lowest state, which for ZnCr2O4 is antiferromagnetic.", "The cell's net moment of 0.07 μB per atom doesn't count as a value, since it depends on how this one arrangement shares the atoms between the two directions of spin.", "The structure is the supercell's average, in ZnCr2O4's symmetry, and the atoms lie up to 0.09 Å from its sites. A learned potential took the relaxation's first steps, and DFT finished it.", "Another structure of this formula, one from the Materials Project in space group R3m, lies 1 meV per atom above the crystal, which counts as a tie, and has nearly the same volume."]}, "run_times": {"this_property": ["r²SCAN+U single point, 8 runs: from 5 s (14 atoms, 4×4×4 k-mesh, light settings) to 15 s (28 atoms, 32 k-points, spin-polarised, light settings) on 4 vCPUs (AMD EPYC), summing to 78 s.", "r²SCAN+U single point (28 atoms, 150 k-points, spin-polarised): 15 s on 16 vCPUs (AMD EPYC).", "r²SCAN+U relaxation, 2 runs (14 atoms, 4×4×4 k-mesh, spin-polarised, 5 steps): 13 to 15 s each on 4 vCPUs (AMD EPYC).", "r²SCAN+U relaxation, 2 runs (28 atoms, 36 k-points, spin-polarised, 5 steps): 12 to 18 s each on 16 vCPUs (AMD EPYC).", "r²SCAN+U single point with band energies, 3 runs (28 atoms, 150 k-points, spin-polarised): from 30 s (bands at 19 k-points) to 41 s (bands at 65 k-points) on 16 vCPUs (AMD EPYC), summing to 1.7 min.", "The learned potential PET-OMat, first guess at the structure, which DFT may not use (14 atoms): 11 s on 4 vCPUs (AMD EPYC).", "r²SCAN+U single point (14 atoms, 4×4×4 k-mesh, spin-polarised): 15 s on 4 vCPUs (AMD EPYC).", "r²SCAN+U search for the lowest filling of the orbitals, 3 runs (spin-polarised, light settings): from 82 s (28 atoms, 8 k-points) to 3.4 min (14 atoms, 16 k-points) on 4 vCPUs (AMD EPYC), summing to 6.5 min.", "r²SCAN+U single point, 33 runs: from 10 s (14 atoms, 4×4×4 k-mesh, light settings) to 52 s (28 atoms, 36 k-points, spin-polarised, light settings) on 4 vCPUs (AMD EPYC), summing to 13 min.", "r²SCAN+U single point, 5 runs (spin-polarised): from 12 s (28 atoms, 36 k-points, light settings) to 23 min (112 atoms, 60 k-points) on 16 vCPUs (AMD EPYC), summing to 24 min.", "r²SCAN+U relaxation (14 atoms, 4×4×4 k-mesh, spin-polarised, 6 steps): 46 s on 4 vCPUs (AMD EPYC).", "r²SCAN+U relaxation, 7 runs (spin-polarised): from 20 s (14 atoms, 4×4×4 k-mesh, 6 steps) to 11 min (112 atoms, 12 k-points, 5 steps) on 16 vCPUs (AMD EPYC), summing to 15 min.", "r²SCAN+U single point with band energies, 5 runs (spin-polarised): from 32 s (28 atoms, 144 k-points, bands at 23 k-points) to 34 min (112 atoms, 60 k-points, bands at 49 k-points) on 16 vCPUs (AMD EPYC), summing to 92 min.", "The learned potential PET-OMat, relaxations of the shaken end members, with the choice of their supercell (112 atoms): 61 s on 4 vCPUs (AMD EPYC).", "icet and the learned potential PET-OMat, search for a special quasirandom structure, and its relaxation to start DFT from (112 atoms): 35 s on 4 vCPUs (AMD EPYC).", "r²SCAN+U relaxation, unconverged (112 atoms, 12 k-points, spin-polarised, 6 steps): 16 min on 16 vCPUs (AMD EPYC).", "HSE06 single point with band energies (112 atoms, 4 k-points, bands at 1 k-point, spin-polarised): 4.8 min on 32 vCPUs (AMD EPYC).", "Together these used 44 vCPU-hours.", "Its runs, timed or not, include those on its pure end members."]}}